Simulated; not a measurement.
{"formula": "La2CuAl7", "space_group": "P4mm", "property": "surface energy and work function", "of": {"face": "(0 0 1)", "terminations": ["La, with Al at 1.26 Å, 2 Al at 2.84 Å and Cu at 4.09 Å beneath it as cut", "Al, with 2 Al at 1.53 Å beneath it as cut"]}, "method": {"name": "r²SCAN on a slab", "program": "dft", "known_error": "In our r²SCAN tests, work functions were 0.2 eV too low on average and up to 0.7 (37 faces of 16 crystals), and five elements' mean surface energies within 21% of measurement; compounds' are untested."}, "notes": ["The surface stress is rough: in our test on one face of a metal, it went from 0.8 to 1.9 N/m with the mesh and the thickness.", "The cut breaks 43.1 La–Al (3.31 to 3.56 Å) and 5.4 Al–Al (2.56 Å) bonds per nm², for the two new faces together.", "The slab's two sides differ, so its energy and stress are their means, and any pair of numbers is in the order of the terminations.", "The slab is bare and stoichiometric. A learned potential (PET-OMat) chose its cut and starting positions, from which r²SCAN relaxed it, with its middle held. A reconstruction may have been missed, and no other thickness was tried."], "values": {"mean_surface_energy_J_per_m2": 1.3, "work_function_eV": [2.48, 4.32], "mean_tensile_surface_stress_averaged_over_directions_N_per_m": 0.7, "outer_atoms_move_out_from_slab_middle_A": [{"La": -0.37}, {"Al": 0.03}]}, "structure": {"cell": {"a": 4.31, "c": 10.951}, "sites": [["La", "1a", 0, 0, 0], ["La", "1b", 0.5, 0.5, 0.4979], ["Cu", "1a", 0, 0, 0.3736], ["Al", "1a", 0, 0, 0.5945], ["Al", "1b", 0.5, 0.5, 0.115], ["Al", "1b", 0.5, 0.5, 0.8816], ["Al", "2c", 0.5, 0, 0.2594], ["Al", "2c", 0.5, 0, 0.7417]], "relaxed_in": "r²SCAN", "starting_structure": "a calculated one from the Materials Project", "slab": {"atoms": 10, "thickness_A": 11.0, "surface_cell": {"a": 4.31, "b": 4.31, "gamma": 90.0}}}, "ground_state": {"method": "r²SCAN", "program": "dft", "energy_above_hull_meV_per_atom": 0, "magnetic_order": "none"}, "notes_on_the_results": {"notes": ["Another cut of this face gives 1.24 J/m², as the mean of its two sides."]}, "run_times": {"this_property": ["The learned potential PET-OMat, first guess at the structure, which DFT may not use (10 atoms): 8 s on 4 vCPUs (AMD EPYC).", "The learned potential PET-OMat, screening and relaxations of candidate slabs, 3 runs (at most 112 atoms): from 28 s (1 face) to 4.1 min (13 faces) on 16 vCPUs (AMD EPYC), summing to 5.3 min.", "r²SCAN relaxation in a fixed cell, 5 runs (cell with vacuum): from 11 s (10 atoms, 81 k-points, 4 steps) to 3.1 min (80 atoms, 12 k-points, 5 steps) on 16 vCPUs, summing to 5.5 min.", "r²SCAN single point, 9 runs: from 8 s (10 atoms, 1,014 k-points) to 2.1 min (80 atoms, 27 k-points, cell with vacuum) on 16 vCPUs, summing to 7.4 min.", "r²SCAN single point (10 atoms, 169 k-points, cell with vacuum): 15 s on 4 vCPUs (AMD EPYC).", "Together these used 4.9 vCPU-hours.", "These runs were for 5 cuts of its faces together."]}}